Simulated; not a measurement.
{"formula": "Ca3Al2O6", "space_group": "I4/mmm", "property": "point defect", "of": {"defect": "Al on Ca's site", "site": ["Ca", "2a", 0, 0, 0]}, "method": {"name": "DD-RSH-CAM supercell at one k-point, with the atoms held where r²SCAN left them after a search in PBEsol, and corrected for its size", "program": "VASP 6.6.1, with our DFT code for the band gap and the permittivities, and pydefect 0.10.1 for the correction"}, "notes": ["Charges from +1 to −1 were calculated, in a supercell of 99 atoms whose images lie 11.0 Å apart. There, at one mean-value k-point, away from Γ, VASP relaxed eleven defect structures with PBEsol, and then, with r²SCAN, the best at each charge that the defect held. A relaxation stops, often at its first step in the second functional, once it is predicted to gain under 4 meV more in the first or 8 meV in the second, and that gain is counted. One that runs out of steps may have up to 50 meV left. The size correction (after Kumagai and Oba) uses a static permittivity of 12.1 to 17.3 by axis. Of two sites it is on the one that is lowest at a charge of +1, by 0.47 eV in PBEsol. Its other charges were started only there, and on another site its levels may differ.", "Only the nearest neighbours are listed, so longer bonds may be left out.", "In our tests on nine oxides of Zn, Cd or main-group metals, DD-RSH-CAM's gap was always wider than the measured one, by 0.7 eV on average. So this gap may be too wide, and levels may lie nearer one edge or both than is given.", "The remaining notes are on the crystal's structure and ground state.", "The gap in r²SCAN is typically 20 to 30% too narrow, by our tests."], "caution": "Some of these results are doubtful; see the notes after them.", "values": {"host_band_gap_eV": 5.88, "stable_charges": [1, 0, -1], "transition_levels": [{"charges": "+1/0", "above_valence_band_eV": 4.98, "below_conduction_band_eV": 0.91}, {"charges": "0/-1", "above_valence_band_eV": 5.41, "below_conduction_band_eV": 0.47}]}, "structure": {"cell": {"a": 3.655, "c": 18.892}, "sites": [["Ca", "2a", 0, 0, 0], ["Ca", "4e", 0, 0, 0.1829], ["Al", "4e", 0, 0, 0.3975], ["O", "4e", 0, 0, 0.3031], ["O", "8g", 0, 0.5, 0.0832]], "relaxed_in": "r²SCAN", "starting_structure": "a calculated one from the Open Quantum Materials Database"}, "ground_state": {"method": "r²SCAN", "program": "our DFT code", "energy_above_hull_meV_per_atom": 42, "magnetic_order": "none"}, "notes_on_the_results": {"notes": ["VASP then ran DD-RSH-CAM on three of the defect's structures and on the perfect cell, with the atoms held. Those are the states that were stable in r²SCAN or might become so, and the hybrid hasn't tested any other charge. The valence-band top is the perfect cell's highest level, moved by r²SCAN's step from its k-point to the true top, and the gap of 5.9 eV is DD-RSH-CAM's by our DFT code. DD-RSH-CAM's share of exact exchange falls from 100% at short range to 30% at long range, which is the inverse of the crystal's electronic permittivity, and is half way between at 0.3 Å.", "As the Fermi level rises through the gap, the defect's charge goes from +1 to 0, then −1. (+1/0) lies 4.98 eV above the valence-band top and 0.91 eV below the conduction-band bottom. (0/−1) lies 5.41 eV above the valence-band top and 0.47 eV below the conduction-band bottom.", "Counting from the valence-band top, the study from r²SCAN's energies, in HSE06's gap of 4.2 eV, has (+1/0) at 3.70 eV. That puts (+1/0) 0.50 eV below HSE06's conduction-band bottom.", "At a charge of +1, it has 5 O at 1.87 to 2.60 Å, where Ca had 8 O at 2.41 Å (of which 3 O are now 2.63 Å away). At a charge of 0, with one unpaired electron, it has 6 O at 1.86 to 2.61 Å, where Ca had 8 O at 2.41 Å (of which 2 O are now 2.63 Å away). At a charge of −1, it has 4 O at 1.86 Å, where Ca had 8 O at 2.41 Å (of which 4 O are now 3.26 Å away), and lies 1.0 Å off the site.", "Not every starting structure settled in the search for a distortion that traps an electron at a charge of +1, so a lower state at a charge of 0 may have been missed."], "on_the_method": {"known_error": "This sort of defect wasn't checked systematically, but donors' levels deeper than 0.1 eV were 0.4 eV from measured ones on average, and anion vacancies' 0.2 eV."}}, "run_times": {"this_property": ["Our DFT code, r²SCAN DFPT permittivity and Born charges with their ground state (11 atoms, 100 k-points, further k-points of its own for the field's response): 18 s on 4 vCPUs (Intel Xeon 6975P-C).", "Our DFT code, RPA@r²SCAN dielectric matrix at one q-point with its ground state (11 atoms, 9 k-points, 1,132 empty bands, 150 eV screening cutoff): 18 s on 16 vCPUs (Intel Xeon).", "Our DFT code, DD-RSH-CAM single point (11 atoms, 49 k-points): 20 s on 16 vCPUs (AMD EPYC).", "Our DFT code, DD-RSH-CAM's screened stand-in single point with band energies (11 atoms, 49 k-points, bands at 1 k-point): 11 s on 16 vCPUs (AMD EPYC).", "Our DFT code, r²SCAN single point (11 atoms, 100 k-points): 6 s on 4 vCPUs (Intel Xeon Platinum 8488C).", "Our DFT code, HSE06 single point with band energies (11 atoms, 49 k-points, bands at 1 k-point): 10 s on 16 vCPUs (AMD EPYC).", "Our DFT code, r²SCAN single point with band energies (11 atoms, 144 k-points, bands at 4 k-points): 5 s on 4 vCPUs (Intel Xeon 6975P-C).", "Our DFT code, r²SCAN DFPT Γ-point phonons, permittivity and Born charges with their ground state (11 atoms, 100 k-points, further k-points of its own for the field's response): 15 s on 16 vCPUs (AMD EPYC).", "pydefect, finite-size charge corrections, 13 runs: 2 to 3 s each on 4 vCPUs, summing to 30 s.", "Its runs, timed or not, include those on the perfect crystal, and the semilocal search for the defect's structures."]}}